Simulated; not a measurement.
{"formula": "CuAu6In3", "space_group": "R-3", "property": "Bader charges", "method": {"name": "r²SCAN, with Bader's analysis of the density", "program": "our DFT code", "known_error": "In our tests on over 100 crystals, our DFT code's and VASP's mean charges of an element differed by 0.01 e in the median, and by about 0.3 e at most, in perchlorates, where our DFT code's match a calculation with all the electrons."}, "notes": ["Sites are numbered by element in the order of the structure's list, and are given only where an element's atoms differ by 0.05 e or more.", "A Bader charge is not an oxidation state: in a salt it's usually smaller, and in an alloy it also counts how the atoms share the space.", "Our own script averages the atoms' charges, and gives any maximum of the density on a bond between two like atoms of a non-metal or metalloid to those atoms.", "Electrons between the atoms, as in an electride, count as an atom's unless the density has a maximum there.", "The values leave out spin–orbit coupling."], "structure": {"cell": {"a": 11.897, "c": 9.255}, "sites": [["Cu", "3a", 0, 0, 0], ["Cu", "3b", 0, 0, 0.5], ["Au", "18f", 0.0501, 0.228, 0.0871], ["Au", "18f", 0.0602, 0.2337, 0.4162], ["In", "18f", 0.0544, 0.2217, 0.7425]], "relaxed_in": "r²SCAN", "starting_structure": "a calculated one from the Alexandria database"}, "values": {"mean_charges_e": {"Cu": 0.3, "Au": -0.46, "In": 0.82}, "charges_of_unlike_sites_e": {"Au1": -0.49, "Au2": -0.43}, "mean_basin_volumes_Å3": {"Cu": 12.8, "Au": 20.8, "In": 17.2}}, "ground_state": {"method": "r²SCAN", "program": "our DFT code", "energy_above_hull_meV_per_atom": 33, "magnetic_order": "none"}, "run_times": {"this_property": ["Our DFT code, r²SCAN single point with Bader charges (20 atoms, 275 k-points): 35 s on 16 vCPUs (Intel Xeon)."]}}